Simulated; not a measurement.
{"formula": "Nb2Ni3S8", "space_group": "Pbam", "property": "infrared spectrum", "method": {"name": "r²SCAN, from the harmonic vibrations at Γ and the Born charges", "program": "dft", "known_error": "In our tests of r²SCAN on 200 measured infrared and Raman lines of 41 crystals, half of the frequencies were within 1.6% and nine in ten within 7%, soft ones worst, but no intensity was compared with a measurement."}, "notes": ["By symmetry, the optical modes are 12Ag + 12B1g + 6B2g + 6B3g, seen in Raman spectra alone; 6B1u + 13B2u + 13B3u, seen in infrared spectra alone; and 7Au, seen in neither.", "Only a few kinds of bond are examined in naming a mode's motion, so it may also stretch others.", "The lines are at their harmonic, transverse frequencies. Stability away from Γ wasn't calculated. Intensities are areas, averaged over directions and for a mole of the formula as it's written. A relative one has the largest as 100, and is null where symmetry forbids the line. Brackets give the direction of the field that is absorbed. Only the main shares of the kinetic energy are given."], "caution": "The crystal's structure or ground state is in some doubt; see the notes after the results.", "values": {"infrared_active_lines": 32, "strongest_line_cm-1": 337, "its_intensity_km_per_mol": 535, "total_intensity_km_per_mol": 1557, "highest_polar_longitudinal_frequency_cm-1": 425, "lines": [{"frequency_cm-1": 39, "symmetry": "B2g", "relative_intensity": null, "raman_active": true, "kinetic_energy": "S 44%, Nb 33%, Ni 23%"}, {"frequency_cm-1": 42, "symmetry": "Ag", "relative_intensity": null, "raman_active": true, "kinetic_energy": "S 43%, Ni 31%, Nb 26%"}, {"frequency_cm-1": 63, "symmetry": "B3g", "relative_intensity": null, "raman_active": true, "kinetic_energy": "S 44%, Nb 30%, Ni 26%"}, {"frequency_cm-1": 65, "symmetry": "Au", "relative_intensity": null, "raman_active": false, "kinetic_energy": "S 39%, Nb 30%, Ni 30%"}, {"frequency_cm-1": 78, "symmetry": "B1g", "relative_intensity": null, "raman_active": true, "kinetic_energy": "S 43%, Ni 35%, Nb 21%"}, {"frequency_cm-1": 78, "symmetry": "B3u (∥ a)", "relative_intensity": 0, "raman_active": false, "kinetic_energy": "S 52%, Ni 47%"}, {"frequency_cm-1": 90, "symmetry": "B2u (∥ b)", "relative_intensity": 0, "raman_active": false, "kinetic_energy": "S 45%, Nb 29%, Ni 26%"}, {"frequency_cm-1": 98, "symmetry": "Ag", "relative_intensity": null, "raman_active": true, "kinetic_energy": "Nb 37%, S 36%, Ni 27%"}, {"frequency_cm-1": 98, "symmetry": "Au", "relative_intensity": null, "raman_active": false, "kinetic_energy": "Ni 47%, S 45%"}, {"frequency_cm-1": 99, "symmetry": "B3u (∥ a)", "relative_intensity": 2, "raman_active": false, "kinetic_energy": "Nb 42%, S 39%, Ni 19%"}, {"frequency_cm-1": 99, "symmetry": "B2u (∥ b)", "relative_intensity": 0, "raman_active": false, "kinetic_energy": "S 50%, Ni 43%"}, {"frequency_cm-1": 107, "symmetry": "B1g", "relative_intensity": null, "raman_active": true, "kinetic_energy": "S 45%, Nb 30%, Ni 25%"}, {"frequency_cm-1": 112, "symmetry": "B3g", "relative_intensity": null, "raman_active": true, "kinetic_energy": "S 51%, Nb 27%, Ni 22%"}, {"frequency_cm-1": 118, "symmetry": "B1u (∥ c)", "relative_intensity": 0, "raman_active": false, "kinetic_energy": "Ni 60%, S 36%"}, {"frequency_cm-1": 125, "symmetry": "B2g", "relative_intensity": null, "raman_active": true, "kinetic_energy": "S 51%, Ni 26%, Nb 23%"}, {"frequency_cm-1": 130, "symmetry": "Ag", "relative_intensity": null, "raman_active": true, "kinetic_energy": "S 45%, Nb 37%, Ni 17%"}, {"frequency_cm-1": 140, "symmetry": "B1g", "relative_intensity": null, "raman_active": true, "kinetic_energy": "Nb 49%, S 34%, Ni 16%"}, {"frequency_cm-1": 150, "symmetry": "Au", "relative_intensity": null, "raman_active": false, "kinetic_energy": "Ni 68%, Nb 24%"}, {"frequency_cm-1": 153, "symmetry": "B1u (∥ c)", "relative_intensity": 25, "raman_active": false, "kinetic_energy": "Ni 59%, Nb 28%"}, {"frequency_cm-1": 164, "symmetry": "B2u (∥ b)", "relative_intensity": 0, "raman_active": false, "kinetic_energy": "S 38%, Ni 36%, Nb 25%"}, {"frequency_cm-1": 167, "symmetry": "B3u (∥ a)", "relative_intensity": 7, "raman_active": false, "kinetic_energy": "Ni 51%, S 42%"}, {"frequency_cm-1": 184, "symmetry": "B3u (∥ a)", "relative_intensity": 0, "raman_active": false, "kinetic_energy": "Ni 44%, S 33%, Nb 24%"}, {"frequency_cm-1": 194, "symmetry": "B2u (∥ b)", "relative_intensity": 0, "raman_active": false, "kinetic_energy": "Ni 67%, S 30%"}, {"frequency_cm-1": 205, "symmetry": "B2u (∥ b)", "relative_intensity": 23, "raman_active": false, "kinetic_energy": "Nb 44%, Ni 33%, S 23%"}, {"frequency_cm-1": 212, "symmetry": "B1g", "relative_intensity": null, "raman_active": true, "kinetic_energy": "Ni 52%, Nb 31%, S 17%"}, {"frequency_cm-1": 225, "symmetry": "Ag", "relative_intensity": null, "raman_active": true, "kinetic_energy": "Ni 58%, Nb 31%"}, {"frequency_cm-1": 226, "symmetry": "B3u (∥ a)", "relative_intensity": 15, "raman_active": false, "kinetic_energy": "Ni 49%, Nb 36%, S 15%"}, {"frequency_cm-1": 245, "symmetry": "B2g", "relative_intensity": null, "raman_active": true, "kinetic_energy": "S 99%"}, {"frequency_cm-1": 251, "symmetry": "B3g", "relative_intensity": null, "raman_active": true, "kinetic_energy": "S 99%"}, {"frequency_cm-1": 252, "symmetry": "Au", "relative_intensity": null, "raman_active": false, "kinetic_energy": "S 100%"}, {"frequency_cm-1": 252, "symmetry": "B1u (∥ c)", "relative_intensity": 2, "raman_active": false, "kinetic_energy": "S 100%"}, {"frequency_cm-1": 261, "symmetry": "Ag", "relative_intensity": null, "raman_active": true, "kinetic_energy": "S 93%"}, {"frequency_cm-1": 270, "symmetry": "B1g", "relative_intensity": null, "raman_active": true, "kinetic_energy": "S 95%"}, {"frequency_cm-1": 272, "symmetry": "B3g", "relative_intensity": null, "raman_active": true, "kinetic_energy": "S 100%", "motion": "stretches Ni–S"}, {"frequency_cm-1": 273, "symmetry": "B1u (∥ c)", "relative_intensity": 1, "raman_active": false, "kinetic_energy": "S 100%", "motion": "stretches Ni–S"}, {"frequency_cm-1": 275, "symmetry": "B3u (∥ a)", "relative_intensity": 5, "raman_active": false, "kinetic_energy": "S 85%"}, {"frequency_cm-1": 275, "symmetry": "Au", "relative_intensity": null, "raman_active": false, "kinetic_energy": "S 100%", "motion": "stretches Ni–S"}, {"frequency_cm-1": 275, "symmetry": "B2g", "relative_intensity": null, "raman_active": true, "kinetic_energy": "S 100%", "motion": "stretches Ni–S"}, {"frequency_cm-1": 288, "symmetry": "B2u (∥ b)", "relative_intensity": 4, "raman_active": false, "kinetic_energy": "S 82%"}, {"frequency_cm-1": 295, "symmetry": "B3u (∥ a)", "relative_intensity": 1, "raman_active": false, "kinetic_energy": "S 78%, Ni 16%"}, {"frequency_cm-1": 296, "symmetry": "Ag", "relative_intensity": null, "raman_active": true, "kinetic_energy": "S 79%"}, {"frequency_cm-1": 296, "symmetry": "B2u (∥ b)", "relative_intensity": 3, "raman_active": false, "kinetic_energy": "S 78%, Ni 18%"}, {"frequency_cm-1": 296, "symmetry": "B1g", "relative_intensity": null, "raman_active": true, "kinetic_energy": "S 77%, Ni 16%", "motion": "stretches Ni–S"}, {"frequency_cm-1": 298, "symmetry": "B1g", "relative_intensity": null, "raman_active": true, "kinetic_energy": "S 89%"}, {"frequency_cm-1": 306, "symmetry": "Ag", "relative_intensity": null, "raman_active": true, "kinetic_energy": "S 92%"}, {"frequency_cm-1": 320, "symmetry": "B3g", "relative_intensity": null, "raman_active": true, "kinetic_energy": "S 57%, Nb 43%"}, {"frequency_cm-1": 321, "symmetry": "B2g", "relative_intensity": null, "raman_active": true, "kinetic_energy": "S 56%, Nb 43%"}, {"frequency_cm-1": 326, "symmetry": "Ag", "relative_intensity": null, "raman_active": true, "kinetic_energy": "S 98%", "motion": "stretches Ni–S"}, {"frequency_cm-1": 327, "symmetry": "B1g", "relative_intensity": null, "raman_active": true, "kinetic_energy": "S 98%"}, {"frequency_cm-1": 333, "symmetry": "B2u (∥ b)", "relative_intensity": 7, "raman_active": false, "kinetic_energy": "S 63%, Ni 25%", "motion": "stretches Ni–S"}, {"frequency_cm-1": 336, "symmetry": "Au", "relative_intensity": null, "raman_active": false, "kinetic_energy": "S 53%, Nb 29%, Ni 18%"}, {"frequency_cm-1": 337, "symmetry": "B1u (∥ c)", "relative_intensity": 100, "raman_active": false, "kinetic_energy": "S 59%, Nb 37%"}, {"frequency_cm-1": 338, "symmetry": "B3g", "relative_intensity": null, "raman_active": true, "kinetic_energy": "Ni 52%, S 48%", "motion": "stretches Ni–S"}, {"frequency_cm-1": 338, "symmetry": "Au", "relative_intensity": null, "raman_active": false, "kinetic_energy": "S 55%, Ni 36%", "motion": "stretches Ni–S"}, {"frequency_cm-1": 339, "symmetry": "B2g", "relative_intensity": null, "raman_active": true, "kinetic_energy": "Ni 50%, S 50%", "motion": "stretches Ni–S"}, {"frequency_cm-1": 340, "symmetry": "B1u (∥ c)", "relative_intensity": 36, "raman_active": false, "kinetic_energy": "S 50%, Ni 49%", "motion": "stretches Ni–S"}, {"frequency_cm-1": 341, "symmetry": "B3u (∥ a)", "relative_intensity": 1, "raman_active": false, "kinetic_energy": "S 66%, Ni 25%", "motion": "stretches Ni–S"}, {"frequency_cm-1": 357, "symmetry": "B2u (∥ b)", "relative_intensity": 12, "raman_active": false, "kinetic_energy": "S 57%, Ni 40%", "motion": "stretches Ni–S"}, {"frequency_cm-1": 358, "symmetry": "B3u (∥ a)", "relative_intensity": 2, "raman_active": false, "kinetic_energy": "S 56%, Ni 42%", "motion": "stretches Ni–S"}, {"frequency_cm-1": 361, "symmetry": "B1g", "relative_intensity": null, "raman_active": true, "kinetic_energy": "S 64%, Ni 20%, Nb 16%", "motion": "stretches Ni–S"}, {"frequency_cm-1": 368, "symmetry": "Ag", "relative_intensity": null, "raman_active": true, "kinetic_energy": "S 65%, Ni 25%", "motion": "stretches Ni–S"}, {"frequency_cm-1": 378, "symmetry": "B3u (∥ a)", "relative_intensity": 0, "raman_active": false, "kinetic_energy": "S 59%, Ni 41%", "motion": "stretches Ni–S"}, {"frequency_cm-1": 385, "symmetry": "B2u (∥ b)", "relative_intensity": 0, "raman_active": false, "kinetic_energy": "S 60%, Ni 40%", "motion": "stretches Ni–S"}, {"frequency_cm-1": 394, "symmetry": "B1g", "relative_intensity": null, "raman_active": true, "kinetic_energy": "S 86%", "motion": "stretches Ni–S"}, {"frequency_cm-1": 398, "symmetry": "B2u (∥ b)", "relative_intensity": 0, "raman_active": false, "kinetic_energy": "S 90%", "motion": "stretches Ni–S"}, {"frequency_cm-1": 399, "symmetry": "Ag", "relative_intensity": null, "raman_active": true, "kinetic_energy": "S 76%"}, {"frequency_cm-1": 399, "symmetry": "B3u (∥ a)", "relative_intensity": 0, "raman_active": false, "kinetic_energy": "S 88%", "motion": "stretches Ni–S"}, {"frequency_cm-1": 405, "symmetry": "B1g", "relative_intensity": null, "raman_active": true, "kinetic_energy": "S 72%, Nb 16%", "motion": "stretches Ni–S"}, {"frequency_cm-1": 409, "symmetry": "Ag", "relative_intensity": null, "raman_active": true, "kinetic_energy": "S 77%, Nb 20%"}, {"frequency_cm-1": 409, "symmetry": "B2u (∥ b)", "relative_intensity": 18, "raman_active": false, "kinetic_energy": "S 68%, Nb 23%"}, {"frequency_cm-1": 413, "symmetry": "B3u (∥ a)", "relative_intensity": 23, "raman_active": false, "kinetic_energy": "S 78%, Nb 22%"}, {"frequency_cm-1": 416, "symmetry": "Ag", "relative_intensity": null, "raman_active": true, "kinetic_energy": "S 84%", "motion": "stretches Ni–S"}, {"frequency_cm-1": 419, "symmetry": "B2u (∥ b)", "relative_intensity": 0, "raman_active": false, "kinetic_energy": "S 75%", "motion": "stretches Ni–S"}, {"frequency_cm-1": 422, "symmetry": "B1g", "relative_intensity": null, "raman_active": true, "kinetic_energy": "S 80%, Nb 19%"}, {"frequency_cm-1": 425, "symmetry": "B3u (∥ a)", "relative_intensity": 1, "raman_active": false, "kinetic_energy": "S 68%, Nb 17%", "motion": "stretches Ni–S"}]}, "structure": {"cell": {"a": 10.369, "b": 14.232, "c": 3.332}, "sites": [["Ni", "2a", 0, 0, 0], ["Ni", "4g", 0.1482, 0.267, 0], ["Nb", "4h", 0.1878, 0.8742, 0.5], ["S", "4g", 0.0138, 0.8451, 0], ["S", "4g", 0.2119, 0.0004, 0], ["S", "4h", 0.0791, 0.3594, 0.5], ["S", "4h", 0.2326, 0.7079, 0.5]], "relaxed_in": "r²SCAN", "starting_structure": "a calculated one from the Open Quantum Materials Database"}, "ground_state": {"method": "r²SCAN", "program": "dft", "energy_above_hull_meV_per_atom": 0, "magnetic_order": "none"}, "notes_on_the_results": {"notes": ["The Born charges, as means over directions and each element's atoms, are −0.52 for Ni, 3.34 for Nb and −0.64 for S. A line's dipole needn't follow from the mean Born charges, since their principal values run from −1.97 to 0.69 for Ni, from 1.10 to 4.69 for Nb and from −1.71 to 0.28 for S.", "The remaining notes are on the crystal's structure and ground state.", "In r²SCAN, a gap as narrow as this crystal's is often half the real one, or less."]}, "run_times": {"this_property": ["r²SCAN DFPT Γ-point phonons, permittivity and Born charges with their ground state (26 atoms, 84 k-points, further k-points of its own for the field's response): 7.0 min on 16 vCPUs (Intel Xeon)."]}}